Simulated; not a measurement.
{"formula": "SnO", "space_group": "Cmce", "property": "dielectric response", "method": {"name": "r²SCAN perturbation theory for the field, and r²SCAN+rVV10 finite displacements for the vibrations, at 0 K", "program": "dft", "known_error": "In our tests against measurements, in r²SCAN, electronic permittivities of main-group and closed-shell compounds were typically 4% too high (65 crystals)."}, "notes": ["The indices and the reflectance, at normal incidence, hold well below the gap and above the vibrations, and the polarisability is by Clausius and Mossotti's relation. A single permittivity is a mean over directions, and the single index and the reflectance follow from the mean electronic permittivity. The principal indices are listed lowest first, and the birefringence is their spread.", "Tensors have x along a and y in the plane of a and b, and a Born tensor is that of the atom at its site's listed position, with a row for each direction of the field.", "The listed frequencies are harmonic, at Γ and transverse, with each degenerate set given once, and a negative one is imaginary. Stability away from Γ wasn't calculated.", "The values leave out spin–orbit coupling.", "The remaining notes are on the crystal's structure and ground state.", "The gap in r²SCAN+rVV10 is typically 20 to 30% too narrow, by our tests."], "caution": "The crystal's structure or ground state is in some doubt; see the notes after the results.", "structure": {"cell": {"a": 4.508, "b": 5.163, "c": 12.143}, "sites": [["Sn", "8f", 0, 0.1799, 0.1142], ["O", "8f", 0, 0.2209, 0.9392]], "relaxed_in": "r²SCAN+rVV10", "starting_structure": "a calculated one from the Materials Project"}, "values": {"static_permittivity": null, "electronic_permittivity": 7.2, "ionic_permittivity": null, "refractive_index": 2.68, "principal_refractive_indices": [2.517, 2.684, 2.837], "birefringence": 0.32, "reflectance_below_the_gap": 0.209, "electronic_polarisability_Å3_per_formula_unit": 5.68, "static_permittivity_tensor": null, "electronic_permittivity_tensor": [[8.05, 0, 0], [0, 7.2, 0], [0, 0, 6.34]], "born_charges_e": [{"site": "Sn", "mean": 3.05, "tensor": [[3.57, 0, 0], [0, 2.72, 0.19], [0, 0.17, 2.87]]}, {"site": "O", "mean": -3.05, "tensor": [[-3.57, 0, 0], [0, -2.72, -0.23], [0, -0.21, -2.87]]}], "infrared_active_frequencies_cm-1": [-52, 18, 45, 296, 296, 444, 572], "permittivity_that_each_adds": null, "other_optical_frequencies_cm-1": [-28, -13, 12, 43, 90, 91, 202, 205, 335, 341, 371, 372, 471, 479], "highest_polar_longitudinal_frequency_cm-1": 576}, "measured": ["Measured on SnO (P4/nmm): refractive index 2.78 (at 589 nm)."], "ground_state": {"method": "r²SCAN+rVV10", "program": "dft", "energy_above_hull_meV_per_atom": 191, "magnetic_order": "none"}, "notes_on_the_results": {"notes": ["Light that passes straight through the layers has indices of 2.684 and 2.837, which differ by 0.153.", "The static permittivity is too unsure to count as a result. A vibration at Γ is imaginary, at 52i cm⁻¹, so in r²SCAN+rVV10 the crystal would distort, unless zero-point motion or heat holds it. The ions' response holds only at a minimum. Moving the atoms along the vibration at 52i cm⁻¹ would lower the space group to Aea2. From the electrons and the real vibrations alone, the static permittivity would be 8.05 along a, 15.5 along b and 10.7 along c, with a mean of 11.4.", "The lowest optical vibration's kinetic energy is 88% O and 12% Sn, and the highest one's 88% O and 12% Sn.", "The structure's symmetry forbids piezoelectricity.", "The remaining notes are on the crystal's structure and ground state.", "The crystal's relaxation began in space group Cmc2_1 with 8 atoms in the primitive cell, and ended within 0.03 Å of the higher symmetry of space group Cmce.", "Another structure of this formula, a measured one (COD 1100021) in space group P4/nmm, lies 152 meV per atom below the crystal."]}, "run_times": {"this_property": ["r²SCAN+rVV10 finite-difference Γ-point phonons with their ground state (8 atoms, 128 k-points): 65 s on 16 vCPUs (AMD EPYC).", "r²SCAN DFPT permittivity and Born charges with their ground state (8 atoms, 128 k-points, 128-point k-mesh for the field's response in a reduced basis): 2.9 min on 16 vCPUs (Intel Xeon).", "Together these used 63 vCPU-minutes."]}}